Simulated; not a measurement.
{"molecule": "AlH3(SMe2)", "what": "The cross section and rate for the ionisation of (dimethyl sulfide)trihydridoaluminium by electrons, with its polarisability, in the gas", "formula": "C2H9AlS", "ligands": {"SMe2": "dimethyl sulfide"}, "about": "Each species is calculated as one molecule in vacuum, in its lowest form found. Molecules are chosen to fill series, and some have never been made.", "series": ["The ions of MH3(SMe2), in the gas", "The ions of Al(SMe2)X3, in the gas", "The ions of AlH3L (L neutral), in the gas"], "method": {"structure": "The lowest form found of the neutral, a singlet, from starts that the learned potential OrbMol-v2 proposed. It was relaxed in ωB97X-D3(BJ), in PySCF.", "cross_section": "The binary-encounter-Bethe (BEB) model of Kim and Rudd (Phys. Rev. A 50, 3954), a formula with no fitted constant, on the binding and kinetic energies of Hartree–Fock orbitals from PySCF 2.15.1. Those are in def2-TZVP. The level with the largest share (94%) of the orbital that ωB97X-D3(BJ)'s ion lacks is moved to ωB97M-V's vertical ionisation energy, as is any that lies above that, and the others keep Hartree–Fock's energies, which are often too deep. The rates depend strongly on those levels, so they're rougher than the peak. It's the total over all the ions that a collision gives, but leaves out excitation followed by autoionisation. Orbitals of like energies are listed together. Atoms beyond Ne have that basis uncontracted, and SBKJC core potentials, after Huo and Kim (Chem. Phys. Lett. 319, 576). Ionisation from those cores is left out.", "on_G₀W₀'s_levels": "The same sum, on ωB97X-D3(BJ)'s orbitals in that basis, with their binding energies from PySCF's G₀W₀ (density-fitted, by analytic continuation), and with no level moved. Each estimates a band of the photoelectron spectrum, without spin–orbit coupling, though beyond about 20 eV a real band often breaks up into satellites. Levels that DFT puts deeper than 40 eV only keep DFT's energies, and are marked so. A level's make-up is Löwdin's, in the free atoms' orbitals.", "dipole_and_polarisability": "ωB97M-V without its VV10 term, in PySCF, with all electrons in x2c-TZVPPall and diffuse functions. The polarisability is the electronic part alone, from the dipole in small static fields."}, "checks_against_measurements": ["On 13 measured peak cross sections of main-group molecules (etchants, CO2 and halides of Si, Ga, Ge and Sn), BEB on Hartree–Fock's levels is off by a mean of 1.54 Å² (20.6%), and it misses the limits that were set beforehand (20% in values, 50% in their differences, and 85% of those with the right sign). Its mean signed error is -9.8%, and its largest is 3.71 Å². Its differences between related molecules are 38% off, and 10 of the 11 that are clearly not zero have the right sign. On those 13, BEB on G₀W₀'s levels is off by 22.7%, and misses the limits too. On 7 more (alcohols, oxides of nitrogen and C2H2), which are too few to judge, the two are off by 12.5% and 20.6%, or 16.1% and 19.5% with a rough value for SiMe4.", "The rates, and the cross sections away from the peak, aren't checked.", "On 240 measured photoelectron bands up to 20 eV, of 50 small closed-shell molecules with no metal (matched in order), G₀W₀ is off by a mean of 0.24 eV (1.6%) and at most 1.0 eV, which passes the limit of 3% that was set beforehand. On 58 measured first bands of closed shells, many with heavy atoms, G₀W₀ is off by a mean of 0.15 eV (1.3%) and at most 0.5 eV, which passes the limit of 3% that was set beforehand. Radicals' aren't checked.", "On 16 measured polarisabilities (of hydrides, halides, three metallocenes and OsO4), ωB97M-V is off by a mean of 0.31 Å³ (3.6%), which passes the limit of 6% that was set beforehand, as do its trends. It had no case like this one, so this counts as unchecked."], "vertical_ionisation_energy_eV": {"ωB97M-V": 9.98, "PBE0-D3(BJ)": 9.67, "r²SCAN-D4": 9.46, "B2GP-PLYP-D3(BJ)": 9.93, "CCSD(T)": 10.09}, "Hartree–Fock_orbitals_[binding_eV,kinetic_eV,electrons]": [[10.7, 12.9, 4, "moved to the ionisation energy"], [11.0, 20.5, 2], [13.0, 22.0, 2], [14.6, 29.1, 2], [14.8, 14.7, 2], [16.3, 27.2, 2], [16.7, 26.0, 2], [17.3, 24.0, 2], [17.7, 21.0, 2], [23.2, 25.3, 2], [26.8, 34.1, 2], [30.3, 21.4, 2], [307.1, 435.9, 4]], "BEB_cross_section_Å²": {"10 eV": 0.00754, "12 eV": 0.985, "15 eV": 2.71, "20 eV": 5.97, "30 eV": 10.3, "50 eV": 13.4, "70 eV": 13.7, "100 eV": 12.9, "200 eV": 9.71, "500 eV": 5.48, "1000 eV": 3.27}, "its_peak": {"eV": 64, "Å²": 13.7}, "BEB_rate_coefficient_for_Maxwellian_electrons_m³_per_s": {"kT = 2 eV": {"value": 4.7e-16, "with_the_methods'_highest_and_lowest_ionisation_energies": [4.4e-16, 6.2e-16]}, "kT = 3 eV": {"value": 3.6e-15, "with_the_methods'_highest_and_lowest_ionisation_energies": [3.5e-15, 4.3e-15]}, "kT = 5 eV": {"value": 2.2e-14, "with_the_methods'_highest_and_lowest_ionisation_energies": [2.1e-14, 2.5e-14]}, "kT = 10 eV": {"value": 1.1e-13, "with_the_methods'_highest_and_lowest_ionisation_energies": [1e-13, 1.1e-13]}}, "on_G₀W₀'s_levels": {"G₀W₀_levels_[binding_eV,kinetic_eV,electrons,make-up]": [[10.3, 13.0, 4, "66% H 1s, 30% Al 3p"], [10.5, 20.8, 2, "67% S 3p, 21% H 1s"], [12.4, 22.4, 2, "41% S 3p, 21% H 1s"], [13.9, 29.9, 2, "56% C 2p, 23% H 1s"], [14.0, 15.6, 2, "41% H 1s, 31% Al 3s"], [15.3, 27.7, 2, "61% C 2p, 36% H 1s"], [15.7, 26.2, 2, "54% C 2p, 25% H 1s"], [16.3, 24.0, 2, "56% C 2p, 28% H 1s"], [16.5, 20.6, 2, "47% C 2p, 26% H 1s"], [20.8, 26.6, 2, "28% S 3s, 25% H 1s"], [23.8, 34.9, 2, "53% C 2s, 34% H 1s"], [26.1, 21.1, 2, "38% S 3s, 30% C 2s"], [281.0, 435.5, 4, "99% C 1s", "DFT's"]], "BEB_cross_section_Å²": {"12 eV": 0.864, "15 eV": 2.73, "20 eV": 6.34, "30 eV": 11.1, "50 eV": 14.2, "70 eV": 14.5, "100 eV": 13.6, "200 eV": 10.2, "500 eV": 5.77, "1000 eV": 3.43}, "its_peak": {"eV": 63, "Å²": 14.5}, "BEB_rate_coefficient_for_Maxwellian_electrons_m³_per_s": {"kT = 2 eV": 4.4e-16, "kT = 3 eV": 3.6e-15, "kT = 5 eV": 2.3e-14, "kT = 10 eV": 1.1e-13}, "agreement": "Its first level, at 10.28 eV, is 3% above ωB97M-V's vertical ionisation energy. Its peak is 6% above that on Hartree–Fock's levels, and its rate at kT = 3 eV is within 1% of theirs."}, "in_ωB97M-V": {"dipole_moment_D": 4.76, "mean_polarisability_Å³": 12.1}, "atoms_in_ωB97X-D3(BJ)_Å": "Al 0.000 0.000 0.000; H 0.337 -1.504 -0.425; H -1.486 0.294 0.536; H 0.771 1.208 -0.707; C 0.029 -1.091 3.065; S 1.084 0.054 2.172; C 0.466 1.627 2.778; H 0.263 -2.098 2.694; H -1.027 -0.863 2.861; H 0.242 -1.036 4.141; H 0.687 1.730 3.849; H -0.614 1.702 2.590; H 0.988 2.413 2.217", "run_times": ["ωB97X-D3(BJ) relaxations of a neutral species, with its vibrations, and its single points in four functionals and with spin–orbit coupling, and its ions at that structure, its Hartree–Fock orbitals and its dipole in small fields, in PySCF (13 atoms): 513 s on 4 vCPUs (AMD EPYC).", "ωB97X-D3(BJ) single points of a neutral and its cation, with the neutral's Hartree–Fock orbitals and G0W0 levels, in PySCF (13 atoms): 58 s on 4 vCPUs (Intel Xeon)."]}